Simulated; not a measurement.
{"formula": "C6H6AgNO3S", "space_group": "P2_1/c", "property": "doping limits", "method": {"name": "r²SCAN+rVV10 supercells of the charged native defects, at one k-point, corrected for their size, and set against HSE06's band edges", "program": "VASP 6.6.1, with our DFT code for the band edges and the permittivity, and pydefect 0.10.1 for the correction", "known_error": "Where two crystals' limits differed by 0.75 eV or more, the one with the lower value had reached the higher measured carrier density in 26 of 26 p-type pairs, mostly against three oxides, and 36 of 47 n-type ones, and in wide gaps the limits can be too hopeful by 0.7 eV or more."}, "notes": ["A limit is the Fermi level at which the first of these native defects costs nothing, and says nothing of whether a dopant dissolves or is shallow.", "The remaining notes are on the crystal's structure and ground state.", "r²SCAN+rVV10 puts Cu's and Ag's filled d levels too high, so such a compound's gap is typically 0.6 to 1.1 eV too narrow, and can close."], "structure": {"cell": {"a": 9.104, "b": 8.778, "c": 9.383, "beta": 100.9}, "sites": [["Ag", "4e", 0.0398, 0.2173, 0.1153], ["C", "4e", 0.3257, 0.093, 0.6258], ["C", "4e", 0.3716, 0.615, 0.7571], ["C", "4e", 0.3812, 0.0334, 0.7633], ["C", "4e", 0.4224, 0.1648, 0.5476], ["C", "4e", 0.4265, 0.676, 0.8941], ["C", "4e", 0.4674, 0.5433, 0.6793], ["O", "4e", 0.1067, 0.5046, 0.7608], ["O", "4e", 0.1247, 0.7263, 0.2069], ["O", "4e", 0.1652, 0.5822, 0.5285], ["N", "4e", 0.1712, 0.0803, 0.5673], ["H", "4e", 0.127, -0.0101, 0.613], ["H", "4e", 0.1519, 0.0657, 0.4573], ["H", "4e", 0.3053, 0.522, 0.3231], ["H", "4e", 0.3513, 0.7319, 0.9546], ["H", "4e", 0.3789, 0.2103, 0.4403], ["H", "4e", 0.4221, 0.4945, 0.5744], ["S", "4e", 0.1792, 0.6202, 0.6827]], "relaxed_in": "r²SCAN+rVV10", "starting_structure": "a measured one from the Crystallography Open Database"}, "values": {"host_band_gap_eV": 4.22, "p_type_limit_above_valence_band_eV": null, "n_type_limit_below_conduction_band_eV": null, "growth_for_these_limits": "the one that needs the least gas"}, "ground_state": {"method": "r²SCAN+rVV10", "program": "our DFT code", "energy_above_hull_meV_per_atom": 235, "magnetic_order": "none"}, "notes_on_the_results": {"notes": ["The limits are from vacancies of Ag, C, O, N, H and S; the vacancy of a whole C₆NH₆SO₃ group; interstitial Ag, C, O, N, H and S; the antisites Ag on C, Ag on O, Ag on N, Ag on H, Ag on S, C on Ag, C on O, C on N, C on H, C on S, O on Ag, O on C, O on N, O on H, O on S, N on Ag, N on C, N on O, N on H, N on S, H on Ag, H on C, H on O, H on N, H on S, S on Ag, S on C, S on O, S on N and S on H. Of the sites of C and H, only three each were calculated. Net charges are in brackets, with any spin. The elements' usual charges are no guide here, so each is taken with its electrons paired at growing charges of both signs, up to one that is too great for it, and beyond 4 only as far as its ions' full charges lead. Unpaired electrons are tried where one of those states has a level for them. A listed state needn't be the defect's stable one anywhere in the gap, and at a high charge may include carriers that the host traps beside it. A defect that rebuilds its bonds in a way that wasn't calculated may cost less, which would make a limit too hopeful. No group was calculated as an interstitial. The supercell has 72 atoms, and its images lie 8.8 Å apart. There, at one mean-value k-point, away from Γ, VASP relaxed 716 defect structures with PBEsol, and then, with r²SCAN+rVV10, each defect's best at each charge that it held. A relaxation stops, often at its first step in the second functional, once it is predicted to gain under 4 meV more in the first or 8 meV in the second, and that gain is counted. One that runs out of steps may have up to 50 meV left. The size correction (after Kumagai and Oba) uses a static permittivity of 4.2 to 5.2 by axis.", "Aligned by the mean electrostatic potential, HSE06's valence-band top lies 0.51 eV below r²SCAN+rVV10's, and its conduction-band bottom 0.41 eV above r²SCAN+rVV10's, whose gap is 3.30 eV with the supercell's settings. HSE06 can make a gap this wide too narrow, and both limits too hopeful. In our tests the limits were up to 0.7 eV too hopeful in main-group oxides and nitrides, and the gaps fell shortest in salts, while those of titanates and a tantalate were about right. The chemical potentials are bounded by the crystal's competing phases, calculated in our DFT code with r²SCAN+rVV10 at 0 K, and by H₂, N₂ and O₂ at 1000 K and 1 bar, with free energies from CODATA and the NIST-JANAF tables. Any lower form of its own formula is ignored. These energies put the crystal 235 meV per atom above its competing phases of other formulas, so it is taken as level with them, which narrows the chemical potentials' range or fixes them. No growth is in equilibrium with so unstable a crystal. Its own atoms' chemical potentials are on average 0.23 eV higher than those that are used, and one element's may be many times that, which could shift a limit either way.", "p-type limit: not settled, since the whole cell rearranged around the C₆NH₆SO₃ vacancy (+), which might pin first. The structures that did settle put it at 1.01 eV or more, counted from the valence-band top into the gap. With the Fermi level at that value, N on C (+) costs nothing. This is with chemical potentials, counted from the elements at 0 K, of −0.12 eV for Ag, 0.00 eV for C, −2.36 eV for O, −0.46 eV for N, −0.42 eV for H and −0.08 eV for S, in equilibrium with elemental C, solid AgS₂ (structure by analogy), solid Ag₂S from the Materials Project, solid H₂O from the Materials Project, solid (NH₄)₄(CO₃)(HCO₃)₂·H₂O from the Materials Project and solid NH₄HCO₃ from the Materials Project. By these energies the crystal can't form from H₂, N₂ and O₂ at 1000 K and 1 bar (−0.71 eV for H, −1.03 eV for N and −1.10 eV for O), so the growth that needs the least of those gases is taken, whether or not it is the best. For p-type doping it is usually the worst.", "In that growth, with the Fermi level at the valence-band top, the formation energies, in the order in which the donors would pin it, are −1.01 eV for N on C (+), −0.33 eV for interstitial H (+), −0.06 eV for S on N (+), 0.05 eV for H on O (+), 0.14 eV for interstitial Ag (+), 0.42 eV for the N vacancy (+), 0.51 eV for Ag on O (+), 0.53 eV for S on O (+, spin 1/2), 0.71 eV for S on H (+), 0.83 eV for H on C (+), 1.37 eV for O on H (+), 2.74 eV for interstitial C (2+), 1.38 eV for C on N (+), 2.75 eV for N on H (2+), 2.82 eV for C on H (2+, spin 1/2), 3.32 eV for interstitial S (2+), 3.46 eV for Ag on H (2+), 1.81 eV for interstitial S (+, spin 1/2), 1.86 eV for C on H (+), 1.87 eV for interstitial N (+), 1.90 eV for Ag on H (+, spin 1/2), 2.06 eV for N on O (+), 2.06 eV for O on N (+), 4.27 eV for the C vacancy (2+), 2.35 eV for N on H (+, spin 1/2), 7.08 eV for Ag on C (3+), 4.75 eV for Ag on C (2+, spin 1/2), 2.54 eV for Ag on C (+), 2.56 eV for C on Ag (+), 5.28 eV for the S vacancy (2+), 2.67 eV for the H vacancy (+), 5.51 eV for C on O (2+), 3.08 eV for interstitial C (+, spin 1/2), 3.21 eV for S on Ag (+), 3.82 eV for C on O (+, spin 1/2), 4.28 eV for the S vacancy (+, spin 1/2) and 4.65 eV for N on S (+). Where a defect costs more at a greater charge, by these energies it never takes that charge with the Fermi level in the gap. For a lower form of the C vacancy (2+), the S vacancy (4+), interstitial O (2+), a lower form of interstitial H (+), a lower form of interstitial S (2+), a lower form of Ag on C (+), a lower form of Ag on C (3+), Ag on N (2+), Ag on S (+), Ag on S (3+), a lower form of C on Ag (+), C on S (2+), O on C (2+), a lower form of O on N (+), O on S (2+), H on N (2+), H on S (+), S on C (2+) and S on C (+) there is only a rough estimate from PBEsol, by which each would pin the Fermi level later. N on C (+) has 1 H at 1.03 Å, where C had 1 H at 1.08 Å.", "n-type limit: not settled, since the whole cell rearranged around the C₆NH₆SO₃ vacancy (−), which might pin first. The structures that did settle put it at 2.36 eV or more, counted from the conduction-band bottom into the gap. With the Fermi level at that value, the Ag vacancy (−) costs nothing. This is in the same growth. The limit depends on how stable solid AgS₂ really is, for which only a predicted structure was used.", "In that growth, with the Fermi level at the conduction-band bottom, the formation energies, in the order in which the acceptors would pin it, are −2.36 eV for the Ag vacancy (−), −0.76 eV for the H vacancy (−), −0.76 eV for O on H (−), −0.53 eV for H on C (−), −0.83 eV for C on S (2−), −0.37 eV for N on O (−), −0.33 eV for C on N (−), −0.62 eV for the C vacancy (2−), −0.01 eV for the C vacancy (−, spin 1/2), 0.17 eV for C on S (−, spin 1/2), 0.52 eV for N on H (2−), 0.67 eV for H on S (2−, spin 1/2), 0.70 eV for interstitial C (2−), 0.93 eV for interstitial O (2−), 0.59 eV for H on O (−), 0.82 eV for the N vacancy (−), 1.72 eV for C on O (2−), 0.90 eV for N on H (−, spin 1/2), 2.00 eV for N on Ag (2−), 1.05 eV for interstitial C (−, spin 1/2), 2.15 eV for H on C (2−, spin 1/2), 1.10 eV for N on C (−), 1.10 eV for Ag on C (−), 1.12 eV for interstitial H (−), 1.15 eV for interstitial N (−), 2.36 eV for Ag on H (2−), 4.19 eV for H on C (3−), 2.87 eV for S on C (2−), 1.86 eV for H on S (−, spin 1), 1.89 eV for Ag on H (−, spin 1/2), 1.90 eV for N on Ag (−, spin 1/2), 2.02 eV for interstitial O (−, spin 1/2), 2.17 eV for C on O (−, spin 1/2), 3.22 eV for N on S (−), 3.91 eV for C on H (−) and 3.95 eV for S on N (−). Where a defect costs more at a greater charge, by these energies it never takes that charge with the Fermi level in the gap. For a lower form of the C vacancy (2−), the C vacancy (4−), the O vacancy (2−), the O vacancy (4−), the S vacancy (2−), the S vacancy (4−), the C₆NH₆SO₃ vacancy (3−), the C₆NH₆SO₃ vacancy (5−), interstitial Ag (−), interstitial Ag (2−), a lower form of interstitial C (2−), interstitial C (4−), a lower form of interstitial O (2−), interstitial O (4−), interstitial N (3−), a lower form of interstitial H (−), interstitial S (2−), Ag on C (3−), Ag on O (−), Ag on O (3−), Ag on N (2−), Ag on N (4−), a lower form of Ag on H (2−), Ag on S (−), Ag on S (3−), Ag on S (5−), C on Ag (−), C on Ag (3−), a lower form of C on O (2−), a lower form of C on H (−), C on H (3−), O on Ag (−), O on Ag (2−), O on C (2−), O on C (4−), O on C (6−), O on N (−), O on S (2−), O on S (4−), O on S (6−), O on S (8−), a lower form of N on Ag (2−), N on Ag (4−), N on Ag (3−), N on C (3−), N on C (5−), a lower form of N on H (2−), N on H (4−), a lower form of N on S (−), N on S (3−), H on Ag (2−), a lower form of H on C (3−), a lower form of H on O (−), H on O (3−), H on N (2−), a lower form of H on S (−, spin 1), H on S (3−), H on S (5−), S on Ag (−), S on Ag (3−), a lower form of S on C (2−), S on C (4−), S on C (−), S on O (2−), S on O (4−), a lower form of S on N (−), S on N (3−) and S on H (−) there is only a rough estimate from PBEsol, by which each would pin the Fermi level later. Around the Ag vacancy (−), its nearest N (at first 2.23 Å away) moves about 0.05 Å outwards, its 3 nearest O (at first 2.39 to 2.44 Å away) move about 0.1 Å outwards, and its nearest H (at first 2.69 Å away) moves about 0.1 Å inwards.", "The Ag vacancy (+), the C vacancy (4+), the C vacancy (+), the C vacancy (3+), the O vacancy (2+), the O vacancy (+), the N vacancy (3+), the N vacancy (2+), the H vacancy (3+), the H vacancy (2+), the C₆NH₆SO₃ vacancy (3+), interstitial Ag (3+), interstitial Ag (2+), interstitial C (4+), interstitial C (3+), interstitial O (4+), interstitial O (3+), interstitial N (3+), interstitial N (2+), interstitial H (3+), interstitial H (2+), interstitial S (4+), interstitial S (3+), Ag on O (3+), Ag on O (2+), Ag on N (4+), Ag on N (3+), Ag on H (4+), Ag on H (3+), C on Ag (3+), C on Ag (2+), C on O (4+), C on O (3+), C on N (3+), C on N (2+), C on H (3+), C on S (4+), O on Ag (+), O on C (4+), O on C (3+), O on N (3+), O on N (2+), O on H (3+), O on H (2+), O on S (4+), N on Ag (2+), N on Ag (+), N on C (3+), N on C (2+), N on O (3+), N on O (2+), N on H (4+), N on H (3+), N on S (3+), N on S (2+), H on Ag (2+), H on Ag (+), H on C (3+), H on C (2+), H on O (3+), H on O (2+), H on N (4+), H on N (3+), H on S (3+), S on Ag (3+), S on Ag (2+), S on C (4+), S on C (3+), S on O (2+), S on O (4+), S on O (3+), S on N (3+), S on N (2+), S on H (3+) and S on H (2+) are left out, since each doesn't hold that charge here, and takes electrons from the valence band or from distant atoms. The Ag vacancy (3−), the Ag vacancy (2−), the N vacancy (3−), the N vacancy (2−), the H vacancy (3−), the H vacancy (2−), the S vacancy (6−), the C₆NH₆SO₃ vacancy (7−), interstitial Ag (3−), interstitial H (3−), interstitial H (2−), interstitial S (4−), Ag on H (4−), C on O (4−), C on O (3−), C on N (3−), C on N (2−), C on S (4−), C on S (3−), O on Ag (3−), O on N (3−), O on N (2−), O on H (3−), O on H (2−), N on C (7−), N on O (3−), N on O (2−), N on S (5−), H on Ag (4−), H on Ag (3−), H on N (4−) and S on H (3−) are left out, since each doesn't hold that charge here, and gives electrons to the conduction band or to distant atoms. Whether a defect holds a charge was tested only in PBEsol or r²SCAN, so a state that is left out might be held with the Fermi level between r²SCAN's band edge and HSE06's. A hole or an electron in a wide orbital that is made of a band's own states is taken to move with that band's edge from r²SCAN to HSE06. The formation energies above include that change, which is 1.03 eV for the C vacancy (2+), 1.03 eV for interstitial S (2+), 1.03 eV for Ag on C (3+), 1.03 eV for Ag on H (2+), 1.03 eV for C on O (2+), 0.51 eV for C on H (2+, spin 1/2), 1.03 eV for S on Ag (+), 0.51 eV for S on O (+, spin 1/2), 0.83 eV for H on C (3−) and 0.83 eV for S on N (−)."]}, "run_times": {"this_property": ["Our DFT code, r²SCAN single point, 2 runs (72 atoms): 11 s (18 k-points) and 20 s (60 k-points) on 16 vCPUs (AMD EPYC).", "Our DFT code, r²SCAN single point with band energies, 5 runs (72 atoms): from 12 s (24 k-points, bands at 4 k-points) to 28 s (18 k-points, bands at 47 k-points) on 16 vCPUs (AMD EPYC), summing to 1.8 min.", "Our DFT code, HSE06 single point with band energies (72 atoms, 8 k-points, bands at 1 k-point): 2.1 min on 32 vCPUs (Intel Xeon).", "Our DFT code, r²SCAN DFPT Γ-point phonons, permittivity and Born charges with their ground state (72 atoms, 18 k-points, further k-points of its own for the field's response): 3.9 min on 16 vCPUs (AMD EPYC).", "pydefect, finite-size charge corrections, 804 runs: 2 to 4 s each on 4 vCPUs, summing to 29 min.", "Our DFT code, r²SCAN DFPT permittivity and Born charges with their ground state (72 atoms, 18 k-points, further k-points of its own for the field's response): 69 s on 16 vCPUs (Intel Xeon).", "Our DFT code, RPA@r²SCAN dielectric matrix at one q-point with its ground state (72 atoms, 1 k-point, 3,072 empty bands, 100 eV screening cutoff): 4.5 min on 16 vCPUs (Intel Xeon).", "Our DFT code, DD-RSH-CAM single point (72 atoms, 8 k-points): 2.3 min on 32 vCPUs (Intel Xeon).", "Our DFT code, DD-RSH-CAM's screened stand-in single point with band energies (72 atoms, 8 k-points, bands at 1 k-point): 3.5 min on 32 vCPUs (Intel Xeon).", "Its runs, timed or not, include those on the perfect crystal, and any on an element, but not those behind its hull of competing phases."]}}